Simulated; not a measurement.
{"formula": "ScTaCo4", "space_group": "F-43m", "property": "orbital make-up of the electronic states", "method": {"name": "r²SCAN, with Löwdin's projections of the states", "program": "our DFT code", "known_error": "In our tests on 61 crystals, our DFT code and VASP agreed within 0.05 eV on a centre and 1 point on a share nine times in ten, but another choice of orbitals often changes a share by 10 to 60% of itself, and typically moves a centre by 0.1 eV, or by 0.3 for an early metal's d and 0.7 for a metal's p."}, "notes": ["Our DFT code projects the states on free atoms' orbitals, made orthogonal by Löwdin's method, and our own script averages over energy, so counts and shares are approximate.", "A shell's centre is the mean energy of the middle 80% of its filled states, over all its element's atoms, and its marks are the means around their 10% and 90% points. Its count includes its share of the bonds, so a formally empty shell has one too.", "Energies are from the Fermi level, and states are counted down to −12 eV, or −17 for Sc 3d and Ta 5d. A shell may have gaps between its marks, so its centre is a mean and needn't be a level. Weight in a distant band can pull a mark far out, and the centre too.", "Densities of states are of both spins, and are converged to about 5%, except beside narrow peaks and in dips. Those at the Fermi level are averaged over about 0.1 eV, so beside a steep edge they take in its tail.", "The rest of the states lies in shells that aren't named, such as most elements' outer s, or in no orbital, as between the atoms. Most metals' empty p shells aren't projected on, so their neighbours' counts and shares take in part of that weight.", "The d shell of Sc is wide enough to take in part of the neighbours' states, so its weight in the filled states and at the Fermi level can be too high.", "These states are calculated without spin–orbit coupling, which would split Ta 5d.", "The remaining notes are on the crystal's structure and ground state.", "r²SCAN puts the magnetic metals Cr, Fe and Co too low in energy beside many of their compounds, so one that has been made can seem unstable, most of all where that element is among its competing phases.", "r²SCAN can give a metal moments that are too large, or that the real one lacks, and can choose the wrong order."], "values": {"filled_shells": {"Sc 3d": {"electrons_per_atom": 2.0, "centre_eV": -2.49, "lower_mark_eV": -5.0, "upper_mark_eV": -0.4}, "Ta 5d": {"electrons_per_atom": 4.1, "centre_eV": -2.76, "lower_mark_eV": -4.8, "upper_mark_eV": -0.7}, "Co 3d": {"electrons_per_atom": 7.8, "centre_eV": -2.6, "lower_mark_eV": -4.4, "upper_mark_eV": -0.8}}, "states_at_the_fermi_level_per_eV_per_atom": 0.6, "mean_states_per_eV_per_atom_in_ranges_from_the_fermi_level": {"−1.5 to 0 eV": 0.88, "−0.3 to 0 eV": 0.85, "0 to 0.3 eV": 0.63, "0 to 1.5 eV": 1.25}, "shares_at_the_fermi_level_percent": {"Co 3d": 55, "Ta 5d": 22, "Sc 3d": 9, "the rest": 15}, "states_at_the_fermi_level_per_eV_per_atom_of_its_element": {"Sc 3d": 0.31, "Ta 5d": 0.77, "Co 3d": 0.49}}, "structure": {"cell": {"a": 6.801}, "sites": [["Sc", "4a", 0, 0, 0], ["Ta", "4c", 0.25, 0.25, 0.25], ["Co", "16e", 0.625, 0.625, 0.625]], "relaxed_in": "r²SCAN", "starting_structure": "a calculated one from the Alexandria database"}, "ground_state": {"method": "r²SCAN", "program": "our DFT code", "energy_above_hull_meV_per_atom": 70, "magnetic_order": "ferromagnetic"}, "notes_on_the_results": {"notes": ["Within 1.5 eV of the Fermi level the density of states, per eV and atom and averaged over about 0.1 eV, is highest (1.81) at +0.65 eV. It stays above half of that from +0.28 to +1.33 eV. Within 1.5 eV of the Fermi level it is lowest (0.57) at +0.05 eV."]}, "run_times": {"this_property": ["Our DFT code, r²SCAN single point with density of states (6 atoms, 9×9×9 k-mesh, 17×17×17 k-mesh for the density of states, spin-polarised): 49 s on 4 vCPUs (AMD EPYC)."]}}